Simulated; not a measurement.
{"formula": "Bi2ZnB2O7", "space_group": "Pba2", "property": "the band gap in LAK, TASK, mTASK or HLE17, semilocal stand-ins for a hybrid", "method": {"name": "a meta-GGA made for gaps, starting from the crystal as relaxed in r²SCAN", "program": "VASP 6.6.1", "settings": {"functional": "TASK"}, "run_in": "TASK", "in_general": "Each meta-GGA is self-consistent on the ground state's structure and magnetic order, without spin–orbit coupling. In our tests against measured gaps, mean errors for s–p semiconductors and wide-gap insulators were: TASK +0.1 and −0.5 eV, mTASK +0.4 and +0.5, LAK −0.2 and −2.4, HLE17 −0.3 and −1.7, and r²SCAN −0.6 and −2.5. All were low for oxides with empty d shells, and TASK averaged −0.7 in oxides and fluorides. VASP gives the levels, and our own scripts find the band edges. Any check in GPAW calls Libxc through a wrapper of our own for LAK and HLE17, and makes some of its PAW files afresh.", "caveats": ["With Tl, Pb or Bi, TASK's gaps lay 0.9 eV over the measured ones on average in our 15 tests, partly for want of spin–orbit coupling."]}, "notes": ["With Tl, Pb or Bi, TASK's gaps lay 0.9 eV over the measured ones on average in our 15 tests, partly for want of spin–orbit coupling."], "structure": {"cell": {"a": 10.831, "b": 11.009, "c": 4.903}, "sites": [["Bi", "4c", 0.0155, 0.1873, 0.0023], ["Bi", "4c", 0.1801, 0.5326, 0], ["Zn", "4c", 0.2411, 0.2597, 0.5111], ["B", "4c", 0.015, 0.6271, 0.4575], ["B", "4c", 0.1159, 0.9802, 0.4974], ["O", "2a", 0, 0, 0.622], ["O", "2b", 0, 0.5, 0.3675], ["O", "4c", 0.0212, 0.6411, 0.7533], ["O", "4c", 0.0861, 0.2981, 0.3336], ["O", "4c", 0.1306, 0.672, 0.3158], ["O", "4c", 0.1346, 0.0234, 0.2424], ["O", "4c", 0.198, 0.9158, 0.6453], ["O", "4c", 0.2, 0.175, 0.8443]], "relaxed_in": "r²SCAN", "starting_structure": "a measured one from the Crystallography Open Database"}, "values": {"band_gap_in_TASK_in_eV": 3.93, "excess_of_the_least_direct_gap_over_the_band_gap_in_TASK_in_eV": 0.22}, "notes_on_the_results": {"notes": ["Band gap in TASK, by VASP, on the structure that r²SCAN gave: 3.93 eV, indirect, from Γ to the zone-boundary point k = (0, 0, 0.5). The least direct gap is 4.15 eV, at the zone-boundary point k = (0, 0, 0.5). Here k is in the reciprocal axes of the conventional cell.", "Band gap in r²SCAN itself, by our DFT code in the ground state: 2.96 eV, indirect, from Γ to the zone-boundary point k = (0, 0, 0.5)."]}, "run_times": {"this_calculation": ["VASP, TASK ground state and band-edge search (48 atoms, 16 k-points): 53 min on 16 vCPUs (AMD EPYC)."]}}